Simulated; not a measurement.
{"formula": "TaPd9Al2", "space_group": "P4/mmm", "property": "orbital make-up of the electronic states", "method": {"name": "r²SCAN, with Löwdin's projections of the states", "program": "our DFT code", "known_error": "In our tests on 61 crystals, our DFT code and VASP agreed within 0.05 eV on a centre and 1 point on a share nine times in ten, but another choice of orbitals often changes a share by 10 to 60% of itself, and typically moves a centre by 0.1 eV, or by 0.3 for an early metal's d and 0.7 for a metal's p."}, "notes": ["Our DFT code projects the states on free atoms' orbitals, made orthogonal by Löwdin's method, and our own script averages over energy, so counts and shares are approximate.", "A shell's centre is the mean energy of the middle 80% of its filled states, over all its element's atoms, and its marks are the means around their 10% and 90% points. Its count includes its share of the bonds, so a formally empty shell has one too.", "Energies are from the Fermi level, and states are counted down to −12 eV, or −17 for Ta 5d and Al 3p. A shell may have gaps between its marks, so its centre is a mean and needn't be a level. Weight in a distant band can pull a mark far out, and the centre too.", "Densities of states are of both spins, and are converged to about 5%, except beside narrow peaks and in dips. Those at the Fermi level are averaged over about 0.1 eV, so beside a steep edge they take in its tail.", "The rest of the states lies in shells that aren't named, such as most elements' outer s, or in no orbital, as between the atoms. Most metals' empty p shells aren't projected on, so their neighbours' counts and shares take in part of that weight.", "These states are calculated without spin–orbit coupling, which would split Ta 5d."], "structure": {"cell": {"a": 3.898, "c": 11.655}, "sites": [["Ta", "1a", 0, 0, 0], ["Pd", "1c", 0.5, 0.5, 0], ["Pd", "2e", 0, 0.5, 0.5], ["Pd", "2h", 0.5, 0.5, 0.333], ["Pd", "4i", 0, 0.5, 0.1658], ["Al", "2g", 0, 0, 0.3417]], "relaxed_in": "r²SCAN", "starting_structure": "a calculated one from the Alexandria database"}, "values": {"filled_shells": {"Ta 5d": {"electrons_per_atom": 3.6, "centre_eV": -3.41, "lower_mark_eV": -5.6, "upper_mark_eV": -0.7}, "Pd 4d": {"electrons_per_atom": 9.3, "centre_eV": -3.03, "lower_mark_eV": -5.1, "upper_mark_eV": -1.0}, "Al 3p": {"electrons_per_atom": 1.9, "centre_eV": -3.85, "lower_mark_eV": -6.0, "upper_mark_eV": -1.2}}, "states_at_the_fermi_level_per_eV_per_atom": 0.35, "mean_states_per_eV_per_atom_in_ranges_from_the_fermi_level": {"−1.5 to 0 eV": 0.99, "−0.3 to 0 eV": 0.66, "0 to 0.3 eV": 0.18, "0 to 1.5 eV": 0.35}, "shares_at_the_fermi_level_percent": {"Pd 4d": 67, "Ta 5d": 8, "Al 3p": 6, "the rest": 20}, "states_at_the_fermi_level_per_eV_per_atom_of_its_element": {"Ta 5d": 0.33, "Pd 4d": 0.31, "Al 3p": 0.12}}, "ground_state": {"method": "r²SCAN", "program": "our DFT code", "energy_above_hull_meV_per_atom": 8, "magnetic_order": "none"}, "notes_on_the_results": {"notes": ["Within 1.5 eV of the Fermi level the density of states, per eV and atom and averaged over about 0.1 eV, is highest (1.37) at the lower end of that range. Within 1.5 eV of the Fermi level it is lowest (0.090) at +0.35 eV."]}, "run_times": {"this_property": ["Our DFT code, r²SCAN single point with density of states (12 atoms, 243 k-points, 1,734-point k-mesh for the density of states): 19 s on 16 vCPUs (AMD EPYC)."]}}